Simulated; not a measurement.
{"formula": "C18H15NO2", "space_group": "P-1", "property": "electric field gradients and quadrupole couplings", "method": {"name": "r²SCAN+rVV10", "program": "dft", "known_error": "In our tests on 74 crystals, 83 quadrupole couplings of various elements lay typically 10% from the measured ones, and within 25% four times in five, though small ones can be far off."}, "notes": ["The gradients are for atoms at rest. Vzz is the tensor's principal value of largest size. A coupling is the size of eQVzz/h, for the isotope's tabulated quadrupole moment Q (Stone, IAEA, INDC(NDS)-0833, 2021). A site's number counts its element's sites in the structure's order.", "Our tests had no ²H, and no ¹⁴N in a molecule. Where water or a CH₃, NH₃ or NH₄ group turns, a measured coupling is an average, and can be far smaller.", "The remaining notes are on the crystal's structure and ground state.", "In a crystal of molecules, the gap in r²SCAN+rVV10 was typically 35 to 45% narrower than by G₀W₀ in our tests."], "caution": "Some of these results are doubtful; see the notes after them.", "values": {"sites": {"C1": {"Vzz_1e21_V_per_m2": 3.16, "asymmetry": 0.32}, "C2": {"Vzz_1e21_V_per_m2": 2.2, "asymmetry": 0.77}, "C3": {"Vzz_1e21_V_per_m2": -1.51, "asymmetry": 0.88}, "C4": {"Vzz_1e21_V_per_m2": 2.75, "asymmetry": 0.19}, "C5": {"Vzz_1e21_V_per_m2": 2.92, "asymmetry": 0.23}, "C6": {"Vzz_1e21_V_per_m2": 2.58, "asymmetry": 0.28}, "C7": {"Vzz_1e21_V_per_m2": 2.91, "asymmetry": 0.1}, "C8": {"Vzz_1e21_V_per_m2": 1.01, "asymmetry": 0.73}, "C9": {"Vzz_1e21_V_per_m2": 2.94, "asymmetry": 0.16}, "C10": {"Vzz_1e21_V_per_m2": 3.56, "asymmetry": 0.06}, "C11": {"Vzz_1e21_V_per_m2": 3.35, "asymmetry": 0.79}, "C12": {"Vzz_1e21_V_per_m2": 2.9, "asymmetry": 0.2}, "C13": {"Vzz_1e21_V_per_m2": 3.14, "asymmetry": 0.04}, "C14": {"Vzz_1e21_V_per_m2": 1.83, "asymmetry": 0.79}, "C15": {"Vzz_1e21_V_per_m2": 3.19, "asymmetry": 0.07}, "C16": {"Vzz_1e21_V_per_m2": 3.16, "asymmetry": 0.78}, "C17": {"Vzz_1e21_V_per_m2": 3.36, "asymmetry": 0.22}, "C18": {"Vzz_1e21_V_per_m2": 3.87, "asymmetry": 0.18}, "H1": {"Vzz_1e21_V_per_m2": 2.87, "asymmetry": 0.06, "isotope": "2H", "quadrupole_coupling_size_MHz": 0.199, "highest_NQR_line_MHz": 0.152}, "H2": {"Vzz_1e21_V_per_m2": 2.88, "asymmetry": 0.08, "isotope": "2H", "quadrupole_coupling_size_MHz": 0.199, "highest_NQR_line_MHz": 0.153}, "H3": {"Vzz_1e21_V_per_m2": 2.85, "asymmetry": 0.05, "isotope": "2H", "quadrupole_coupling_size_MHz": 0.197, "highest_NQR_line_MHz": 0.15}, "H4": {"Vzz_1e21_V_per_m2": 2.86, "asymmetry": 0.04, "isotope": "2H", "quadrupole_coupling_size_MHz": 0.198, "highest_NQR_line_MHz": 0.15}, "H5": {"Vzz_1e21_V_per_m2": 2.81, "asymmetry": 0.04, "isotope": "2H", "quadrupole_coupling_size_MHz": 0.194, "highest_NQR_line_MHz": 0.147}, "H6": {"Vzz_1e21_V_per_m2": 2.77, "asymmetry": 0.01, "isotope": "2H", "quadrupole_coupling_size_MHz": 0.191, "highest_NQR_line_MHz": 0.144}, "H7": {"Vzz_1e21_V_per_m2": 2.9, "asymmetry": 0.06, "isotope": "2H", "quadrupole_coupling_size_MHz": 0.201, "highest_NQR_line_MHz": 0.153}, "H8": {"Vzz_1e21_V_per_m2": 2.8, "asymmetry": 0.03, "isotope": "2H", "quadrupole_coupling_size_MHz": 0.194, "highest_NQR_line_MHz": 0.147}, "H9": {"Vzz_1e21_V_per_m2": 2.93, "asymmetry": 0.06, "isotope": "2H", "quadrupole_coupling_size_MHz": 0.202, "highest_NQR_line_MHz": 0.155}, "H10": {"Vzz_1e21_V_per_m2": 2.78, "asymmetry": 0.07, "isotope": "2H", "quadrupole_coupling_size_MHz": 0.192, "highest_NQR_line_MHz": 0.148}, "H11": {"Vzz_1e21_V_per_m2": 2.84, "asymmetry": 0.05, "isotope": "2H", "quadrupole_coupling_size_MHz": 0.196, "highest_NQR_line_MHz": 0.15}, "H12": {"Vzz_1e21_V_per_m2": 2.83, "asymmetry": 0.09, "isotope": "2H", "quadrupole_coupling_size_MHz": 0.195, "highest_NQR_line_MHz": 0.151}, "H13": {"Vzz_1e21_V_per_m2": 2.76, "asymmetry": 0.08, "isotope": "2H", "quadrupole_coupling_size_MHz": 0.191, "highest_NQR_line_MHz": 0.147}, "H14": {"Vzz_1e21_V_per_m2": 2.71, "asymmetry": 0.08, "isotope": "2H", "quadrupole_coupling_size_MHz": 0.188, "highest_NQR_line_MHz": 0.144}, "H15": {"Vzz_1e21_V_per_m2": 2.88, "asymmetry": 0.06, "isotope": "2H", "quadrupole_coupling_size_MHz": 0.199, "highest_NQR_line_MHz": 0.152}, "O1": {"Vzz_1e21_V_per_m2": -16.5, "asymmetry": 0.15, "isotope": "17O", "quadrupole_coupling_size_MHz": 10.2, "highest_NQR_line_MHz": 3.05}, "O2": {"Vzz_1e21_V_per_m2": -16.1, "asymmetry": 0.08, "isotope": "17O", "quadrupole_coupling_size_MHz": 9.97, "highest_NQR_line_MHz": 2.99}, "N": {"Vzz_1e21_V_per_m2": -7.04, "asymmetry": 0.04, "Vzz_axis": "at 87° to its shortest bond (to C)", "isotope": "14N", "quadrupole_coupling_size_MHz": 3.48, "highest_NQR_line_MHz": 2.64}}}, "structure": {"cell": {"a": 8.773, "b": 9.268, "c": 9.776, "alpha": 116.65, "beta": 105.46, "gamma": 98.73}, "sites": [["C", "2i", 0.0159, 0.1398, 0.236], ["C", "2i", 0.0616, 0.1435, 0.7879], ["C", "2i", 0.0615, 0.0107, 0.2467], ["C", "2i", 0.0804, 0.3039, 0.916], ["C", "2i", 0.0783, 0.445, 0.3375], ["C", "2i", 0.134, 0.3017, 0.2874], ["C", "2i", 0.1565, 0.1319, 0.6916], ["C", "2i", 0.1653, 0.8745, 0.8226], ["C", "2i", 0.193, 0.4488, 0.9483], ["C", "2i", 0.1767, 0.6037, 0.3851], ["C", "2i", 0.2337, 0.0059, 0.303], ["C", "2i", 0.2676, 0.2774, 0.723], ["C", "2i", 0.2871, 0.4368, 0.8517], ["C", "2i", 0.2948, 0.3241, 0.2825], ["C", "2i", 0.3365, 0.6251, 0.3834], ["C", "2i", 0.3768, 0.1923, 0.2221], ["C", "2i", 0.3923, 0.4856, 0.3305], ["C", "2i", 0.4688, 0.9593, 0.2215], ["H", "2i", 0.0083, 0.3155, 0.9928], ["H", "2i", 0.046, 0.5687, 0.6617], ["H", "2i", 0.1425, 0.0091, 0.5901], ["H", "2i", 0.1276, 0.7098, 0.4194], ["H", "2i", 0.1912, 0.8204, 0.9018], ["H", "2i", 0.2039, 0.8043, 0.7207], ["H", "2i", 0.2075, 0.5712, 0.0507], ["H", "2i", 0.2443, 1.0059, 0.8903], ["H", "2i", 0.3397, 0.2645, 0.646], ["H", "2i", 0.3748, 0.5502, 0.8769], ["H", "2i", 0.4134, 0.7488, 0.419], ["H", "2i", 0.4197, 0.8408, 0.2153], ["H", "2i", 0.4122, 0.9683, 0.6739], ["H", "2i", 0.4866, 0.9357, 0.1083], ["H", "2i", 0.4857, 0.5029, 0.676], ["O", "2i", 0.2712, 0.9376, 0.3831], ["O", "2i", 0.4836, 0.2131, 0.1676], ["N", "2i", 0.3484, 0.0535, 0.2429]], "relaxed_in": "r²SCAN+rVV10", "starting_structure": "a measured one from the Crystallography Open Database"}, "ground_state": {"method": "r²SCAN+rVV10", "program": "dft", "energy_above_hull_meV_per_atom": 191, "magnetic_order": "none"}, "notes_on_the_results": {"notes": ["By Löwdin's projections, N's p orbital along the axis of Vzz holds 1.53 electrons, and the two across it 1.19 each on average. These counts move charge from anions to cations, so they compare only between sites with like neighbours, and to about 0.03 electron. In our tests such counts followed large changes of a gradient, but not always those of about 10%.", "Where the asymmetry is near 1, Vzz's sign and axis say little."]}, "run_times": {"this_property": ["r²SCAN+rVV10 single point with electric field gradients (72 atoms, 64 k-points): 27 s on 16 vCPUs (AMD EPYC).", "r²SCAN+rVV10 single point (72 atoms, 64 k-points): 51 s on 16 vCPUs (AMD EPYC).", "Together these used 21 vCPU-minutes."]}}